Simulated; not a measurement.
{"formula": "Sr2MgZn3Ge4", "space_group": "P-4m2", "property": "optical response and colour of a metal", "method": {"name": "r²SCAN", "program": "dft", "known_error": "In our tests on 21 metals, its reflectance near 633 nm missed the measured one by 4 percentage points in the median, but by 19 to 28 in copper, TiN and AuAl₂, and in an earlier test by 38 in VN."}, "notes": ["The spectrum is that of independent particles, without local fields or spin–orbit coupling. The free electrons' damping isn't calculated, but taken as 0.1 eV. The transitions between bands are smeared by 0.1 eV, and their lifetimes, which would smooth peaks and dips, are left out.", "A reflectance is a flat surface's at normal incidence, and the colour is that of its mirror reflection in daylight. They and ε are means over polarisations. The film is free-standing and has that mean ε, and the sunlight is AM1.5G. The sphere is far smaller than the wavelength, and a value for a range is a mean over photon energy. The dip is the lowest clear local minimum from 390 to 750 nm, and its place is only rough.", "The lowest plasmon is taken as the first energy at which ε₁ rises through zero with an ε₂ under 2, or under 5 if that zero is sharp. The strongest peak of energy loss can lie far higher. Over 8 eV ε₁ often grazes zero, so the plasmon can be many eV wide, and another zero could have counted. Its energy hasn't been tested against measurement."], "values": {"unscreened_plasma_energy_of_free_electrons_eV": 4.85, "least_unscreened_plasma_energy_over_polarisations_eV": 1.44, "polarisation_of_plasmon_and_onset": "across c", "lowest_plasmon_eV": 13.3, "interband_onset_eV": null, "reflectance_percent": {"450 nm": 52, "550 nm": 44, "633 nm": 42, "650 nm": 42}, "permittivity_at_633_nm": {"ε1": 9.9, "ε2": 15}, "dip_in_reflectance": {"wavelength_nm": 630, "reflectance_percent": 42}, "interband_ε2": {"0.5 eV": 18, "0.75 eV": 13, "1 eV": 9.7, "1.25 eV": 8.2, "1.5 eV": 7.6, "2 eV": 15, "3 eV": 22, "5 eV": 7.0}, "colour_CIELAB": {"L*": 72, "a*": 0, "b*": -8, "C*": 8}, "sunlight_absorbed_by_an_opaque_piece_percent": 46, "daylight_through_a_10_nm_film_percent": 25, "width_of_hyperbolic_range_eV": 0.53, "absorption_of_a_small_sphere_in_water_um2_per_um3": {"400 to 700 nm": 11, "700 to 1350 nm": 7.8}, "mean_interband_ε2_from_800_to_2500_nm": 11}, "structure": {"cell": {"a": 4.39, "c": 10.852}, "sites": [["Sr", "2g", 0, 0.5, 0.2576], ["Mg", "1a", 0, 0, 0], ["Zn", "1b", 0.5, 0.5, 0], ["Zn", "2g", 0, 0.5, 0.6304], ["Ge", "1c", 0.5, 0.5, 0.5], ["Ge", "1d", 0, 0, 0.5], ["Ge", "2g", 0, 0.5, 0.8593]], "relaxed_in": "r²SCAN", "starting_structure": "a calculated one from the Alexandria database"}, "ground_state": {"method": "r²SCAN", "program": "dft", "energy_above_hull_meV_per_atom": 1, "magnetic_order": "none"}, "notes_on_the_results": {"notes": ["The free electrons' plasma energy is 4.85 eV (5.9 across c and 1.4 along c). The plasmon is given for light polarised across c, where the crystal conducts best. That polarisation's ε₁ first rises through zero at 1.63 eV, but with an ε₂ of 9.2 that is too damped to count as a plasmon. The lowest zero that is sharp, or has little loss, is the plasmon at 13.30 eV.", "Up to 8 eV, the mean ε₂ of the transitions between bands has a local peak of 22 at 3.0 eV. For light polarised across c, the ε₂ of the transitions between bands is already over 1 at 0.3 eV, the lowest energy that is looked at, so no onset is given. A clear window, in which it stays under 1 just above the plasmon, is looked for only where the plasmon lies under 5 eV.", "At 633 nm, by axis, ε is 4.0 + 9.6i across c and 22 + 25i along c. Depending on the polarisation, it reflects 36% across c and 53% along c, a contrast of 17 points.", "Between 0.5 and 5 eV, a small sphere of it in water absorbs with its most prominent peak at 1.53 eV, where its cross-section for each volume is 13 μm² per μm³ and ε is −2.6 + 8.7i for the polarisation that absorbs most. By 5 eV that cross-section has risen further, to 70. The sphere's plasmon needs ε₁ near −3.5 and a small ε₂.", "From 0.73 eV to 1.26 eV the crystal is hyperbolic: ε₁ is negative for one polarisation and positive for another, and in both larger in size than ε₂. The loss matters least at 0.94 eV, where ε is −29 + 16i across c and 15 + 8.4i along c. Its lower end is set by the positive ε₁, and just beyond it ε is 13 + 13i along c. Its upper end is set by the negative ε₁, and just beyond it ε is −10 + 11i across c."]}, "run_times": {"this_property": ["r²SCAN single point with independent-particle optics (10 atoms, 294 k-points, 70 empty bands): 29 min on 4 vCPUs (AMD EPYC)."]}}